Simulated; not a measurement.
{"formula": "Ga4Al5", "space_group": "Cmmm", "property": "vacancy", "of": {"defect": "Ga vacancy", "charge": 0}, "method": {"name": "r²SCAN supercell, relaxed in a fixed cell", "program": "dft", "known_error": "In 25 pure metals the vacancy's energy was 0.3 eV from the measured one on average and up to 1.1 eV off; no alloy or metallic compound was checked, and of magnetic compounds only two oxides, whose O vacancies were 0.3 and 0.9 eV too high."}, "notes": ["It is in a supercell of 54 atoms that repeats every 9.5 Å.", "Its cell was run without spin, so no moment was looked for."], "caution": "Some of these results are doubtful; see the notes after them.", "values": {"formation_energy_with_its_atom_put_in_its_element_eV": 0.41, "the_same_with_no_atom_moved_eV": 0.52, "element_as": "α-Ga (space group Cmce)", "change_of_net_moment_muB": null}, "structure": {"cell": {"a": 8.683, "b": 12.533, "c": 2.8}, "sites": [["Ga", "8p", 0.1684, 0.3435, 0], ["Al", "2c", 0.5, 0, 0.5], ["Al", "4h", 0.1643, 0, 0.5], ["Al", "4i", 0, 0.1588, 0]], "relaxed_in": "r²SCAN", "starting_structure": "a calculated one from the Alexandria database"}, "ground_state": {"method": "r²SCAN", "program": "dft", "energy_above_hull_meV_per_atom": 74, "magnetic_order": "none"}, "notes_on_the_results": {"notes": ["Relaxing moves the nearest atoms: 6 Al by 0.06 Å inwards on average; 4 Ga by 0.03 to 0.13 Å inwards.", "A learned potential (PET-OMat) gave DFT its first guess, and found no other low minimum by pushing the atoms around this vacancy.", "The crystal lies above a mixture that has elemental Ga, so Ga's chemical potential in it may be above the element's, which would raise the energy by as much.", "The remaining notes are on the crystal's structure and ground state.", "The crystal's relaxation began in space group C2/m with 9 atoms in the primitive cell, and ended within 0.03 Å of the higher symmetry of space group Cmmm."]}, "run_times": {"this_property": ["The learned potential PET-OMat, relaxations of a supercell with a vacancy (53 atoms, 1 defect position): 31 s on 16 vCPUs (AMD EPYC).", "r²SCAN relaxation in a fixed cell, 2 runs (3×3×3 k-mesh, 4 steps): 46 s (53 atoms) and 65 s (54 atoms) on 16 vCPUs (Intel Xeon).", "r²SCAN single point, 3 runs: from 33 s (53 atoms, 3×3×3 k-mesh) to 3.1 min (53 atoms, 168 k-points) on 16 vCPUs (Intel Xeon), summing to 4.3 min.", "r²SCAN single point (9 atoms, 162 k-points): 21 s on 4 vCPUs (Intel Xeon).", "Together these used 1.8 vCPU-hours.", "Its runs, timed or not, include those on the perfect crystal, but not any shared ones behind its element's energy."]}}